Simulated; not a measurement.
{"formula": "PtSnSe", "space_group": "Pca2_1", "property": "refractive index and optical absorption", "method": {"name": "r²SCAN by independent particles, moved to HSE06's gap, without excitons, local fields, phonons or spin–orbit coupling", "program": "dft", "known_error": "In our tests on 54 crystals with direct gaps over 1.2 eV, it missed the refractive index measured below the gap by 3% on average, while Abbe numbers were about a quarter too high, and absorption near the edge was often only half the measured."}, "notes": ["If p, d or f levels of Pt form a band edge, spin–orbit coupling mixes them, which can brighten a weak or forbidden transition, though not one that parity forbids, and can shrink the spread between polarisations.", "The onsets share the error of HSE06's gap. In our tests on nine compounds of Pd, Pt or Ir without moments, none an oxide, fluoride or chloride, HSE06 missed the measured gap by 0.3 eV on average, either way.", "Coordinates of k are in the reciprocal axes of the conventional cell."], "caution": "Some of these results are doubtful; see the notes after them.", "structure": {"cell": {"a": 6.319, "b": 6.335, "c": 6.297}, "sites": [["Pt", "4a", 0.0009, 0.2457, 0], ["Sn", "4a", 0.1207, 0.6276, 0.1201], ["Se", "4a", 0.1223, 0.1286, 0.3783]], "relaxed_in": "r²SCAN", "starting_structure": "a calculated one from the Materials Cloud three-dimensional crystals database, as copied in the data set Massive Atomic Diversity"}, "values": {"refractive_index_at_long_wavelengths": 4.37, "electronic_permittivity": 19.1, "refractive_index_at_589_nm": 4.9, "refractive_index_at_589_nm_by_polarisation": {"along a": 4.81, "along b": 5.05, "along c": 4.85}, "birefringence_at_long_wavelengths": 0.058, "birefringence_at_589_nm": 0.24, "abbe_number": null, "onset_of_direct_absorption_at_1_per_μm_eV": 1.25, "onset_above_band_gap_eV": 0.61, "onset_of_direct_absorption_at_10_per_μm_eV": 1.35, "direct_absorption_at_589_nm_per_μm": 33, "efficiency_of_an_ideal_solar_cell_0.5_μm_thick_by_direct_absorption_percent": 14.0}, "ground_state": {"method": "r²SCAN", "program": "dft", "energy_above_hull_meV_per_atom": 0, "magnetic_order": "none"}, "notes_on_the_results": {"notes": ["Every transition is moved up by 0.21 eV, which makes the least direct gap 0.90 eV, as in HSE06. The band gap in HSE06 is 0.65 eV, and without phonons nothing is absorbed between the two.", "The transition across r²SCAN's least direct gap, at a point near k = (0, 0.17, 0), is weak: its Kane energy 2|p|²/m is 0.12 eV, as a mean over polarisations (0.36 along a, 0.00 along b and 0.00 along c). The first transition at that point whose mean Kane energy is 1 eV or more lies 1.86 eV higher.", "Direct absorption that is under 1 per μm, but can still matter in a thick piece, begins at the least direct gap of 0.90 eV.", "Some polarisation reaches 1 per μm at 1.07 eV, and at 1.27 eV all of them do, a spread of 0.20 eV. By axis, it is first reached at 1.07 eV along a, 1.27 eV along b and 1.25 eV along c. In between, the strongest absorption falls back to 0.94 per μm, at 1.22 eV.", "Up to 8 eV, the mean ε₂, smoothed, has a peak of 26 at 2.7 eV.", "Light of 589 nm lies above the direct gap, so the index there is the real part of a complex one, which we haven't tested and which can change fast with the wavelength. The mean index rises by 0.0775 from 656 to 486 nm, for an Abbe number of 50.3, which doesn't count, since the crystal absorbs at or near those wavelengths.", "Sunlight (AM1.5G) offers 61.1 mA/cm² above the band gap of 0.65 eV, of which a film 500 nm thick on a mirror, with no reflection at its front, absorbs 41.5 by direct transitions. With only the radiative loss of a perfect absorber with that gap, a film's efficiency would be 14.0%.", "The remaining notes are on the crystal's structure and ground state.", "In r²SCAN, a gap as narrow as this crystal's is often half the real one, or less."]}, "run_times": {"this_property": ["HSE06 single point with band energies, 2 runs (12 atoms, 54 k-points): 43 s (bands at 1 k-point) and 66 s (bands at 6 k-points) on 16 vCPUs (AMD EPYC).", "HSE06 single point (12 atoms, 54 k-points): 62 s on 16 vCPUs (AMD EPYC).", "r²SCAN single point with independent-particle optics, 2 runs (12 atoms, 128 k-points): 33 s (1 k-point for the optics, 38 empty bands) and 13 min (69 empty bands) on 4 vCPUs (AMD EPYC).", "Together these used 1.7 vCPU-hours."]}}